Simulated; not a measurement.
{"series": "Si (in place of Al) paired with another guest in Al", "what_changes": "the other guest", "about": "These values are gathered from the members' own records, and the series may have further members that aren't given here. A pair of members is compared in the methods that have both. The methods disagree on it if two put it in opposite orders, each by more than any stated margin, and it's otherwise too close to tell if one is within that margin. Signs are counted likewise. A percentage is null where the mean size is within the margin. Agreement between methods doesn't show that they're right.", "quantities": [{"quantity": "the greatest binding energy among the forms calculated, positive where the two attract, in eV", "methods_and_checks": ["Plane-wave PAW DFT in VASP 6.6.1, at 0 K and with no zero-point energy, in one periodic supercell of the ideal crystal. The learned potential PET-MAD proposed starts, and r²SCAN relaxed them. PBEsol and RPBE are single points on those structures, scaled to each one's own volume, and might themselves prefer others. r²SCAN is corrected to a denser k-mesh, on which the other two ran self-consistently. All three share r²SCAN's correction for elastic images. Against five measured pairs of substitutional metals in Cu and Ag, r²SCAN's mean error is 0.03 eV (29%), and it missed our mark on their differences, so close members may be out of order. It binds six measured pairs with interstitial guests in Nb and Ta 8 to 80% too weakly, which met our mark for two interstitials, and missed it for an interstitial with a substitutional guest. Compounds haven't been checked. In three tests in Al and Cu, a larger cell moved r²SCAN's values by 0.001 to 0.08 eV (2 to 60%)."], "members": [{"member": "F (off-centre in a vacancy of Al)", "note": "r²SCAN's are 3.23 Å apart. Its own record lists doubts.", "r²SCAN": 0.112, "PBEsol": 0.072, "RPBE": 0.076}, {"member": "H (between the sites)", "note": "r²SCAN's are 4.36 Å apart.", "r²SCAN": 0.009, "PBEsol": 0.006, "RPBE": 0.005}, {"member": "N (between the sites)", "note": "r²SCAN's are 3.34 Å apart.", "r²SCAN": 0.068, "PBEsol": 0.045, "RPBE": 0.045}, {"member": "O (between the sites)", "note": "r²SCAN's are 3.29 Å apart. Its own record lists doubts.", "r²SCAN": 0.041, "PBEsol": 0.022, "RPBE": 0.021}], "agreement": {"margin": 0.02, "all methods": {"on_each_member's_sign": {"agree": 3, "disagree": 0, "too_close_to_tell": 1}, "on_each_pair's_order": {"agree": 5, "disagree": 0, "too_close_to_tell": 1}}, "PBEsol against r²SCAN": {"on_each_member's_sign": {"agree": 3, "disagree": 0, "too_close_to_tell": 1}, "on_each_pair's_order": {"agree": 5, "disagree": 0, "too_close_to_tell": 1}, "mean_difference": -0.0213, "mean_absolute_difference_as_percent_of_the_mean_size": 37.0, "mean_absolute_difference_in_changes_between_members_as_percent_of_their_mean_size": 34.2}, "RPBE against r²SCAN": {"on_each_member's_sign": {"agree": 3, "disagree": 0, "too_close_to_tell": 1}, "on_each_pair's_order": {"agree": 5, "disagree": 0, "too_close_to_tell": 1}, "mean_difference": -0.0208, "mean_absolute_difference_as_percent_of_the_mean_size": 36.1, "mean_absolute_difference_in_changes_between_members_as_percent_of_their_mean_size": 29.5}}}, {"quantity": "the binding energy of the closest form calculated (r²SCAN's lowest of any within 0.15 Å of the least distance), positive where the two attract, in eV", "methods_and_checks": ["Plane-wave PAW DFT in VASP 6.6.1, at 0 K and with no zero-point energy, in one periodic supercell of the ideal crystal. The learned potential PET-MAD proposed starts, and r²SCAN relaxed them. PBEsol and RPBE are single points on those structures, scaled to each one's own volume, and might themselves prefer others. r²SCAN is corrected to a denser k-mesh, on which the other two ran self-consistently. All three share r²SCAN's correction for elastic images. Against five measured pairs of substitutional metals in Cu and Ag, r²SCAN's mean error is 0.03 eV (29%), and it missed our mark on their differences, so close members may be out of order. It binds six measured pairs with interstitial guests in Nb and Ta 8 to 80% too weakly, which met our mark for two interstitials, and missed it for an interstitial with a substitutional guest. Compounds haven't been checked. In three tests in Al and Cu, a larger cell moved r²SCAN's values by 0.001 to 0.08 eV (2 to 60%)."], "members": [{"member": "F (off-centre in a vacancy of Al)", "note": "r²SCAN's are 2.59 Å apart. Its own record lists doubts.", "r²SCAN": -0.077, "PBEsol": -0.099, "RPBE": -0.049}, {"member": "H (between the sites)", "note": "r²SCAN's are 1.91 Å apart.", "r²SCAN": -0.063, "PBEsol": -0.05, "RPBE": -0.053}, {"member": "N (between the sites)", "note": "r²SCAN's are 1.78 Å apart.", "r²SCAN": -0.07, "PBEsol": -0.079, "RPBE": -0.106}, {"member": "O (between the sites)", "note": "r²SCAN's are 1.88 Å apart. Its own record lists doubts.", "r²SCAN": -0.456, "PBEsol": -0.409, "RPBE": -0.421}], "agreement": {"margin": 0.02, "all methods": {"on_each_member's_sign": {"agree": 4, "disagree": 0}, "on_each_pair's_order": {"agree": 3, "disagree": 0, "too_close_to_tell": 3}}, "PBEsol against r²SCAN": {"on_each_member's_sign": {"agree": 4, "disagree": 0}, "on_each_pair's_order": {"agree": 3, "disagree": 0, "too_close_to_tell": 3}, "mean_difference": 0.00725, "mean_absolute_difference_as_percent_of_the_mean_size": 13.7, "mean_absolute_difference_in_changes_between_members_as_percent_of_their_mean_size": 19.3}, "RPBE against r²SCAN": {"on_each_member's_sign": {"agree": 4, "disagree": 0}, "on_each_pair's_order": {"agree": 3, "disagree": 0, "too_close_to_tell": 3}, "mean_difference": 0.00925, "mean_absolute_difference_as_percent_of_the_mean_size": 16.4, "mean_absolute_difference_in_changes_between_members_as_percent_of_their_mean_size": 19.5}}}]}